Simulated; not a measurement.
{"formula": "Y7C3OI6", "space_group": "Pmma", "property": "one free layer's structure and bands, and the energy to peel it off the crystal", "method": {"name": "r²SCAN+rVV10", "program": "dft", "known_error": "In our tests its exfoliation energies lay within the wide scatter of measurements for three crystals and 35% under the one measurement for a fourth, and of gapless layers only graphene has been compared, whose work function it put 0.3 eV too low."}, "notes": ["The layer's values leave out spin–orbit coupling.", "The shortest contact between the crystal's layers is I–I.", "The layer was relaxed with about 14 Å of vacuum between its images, keeping its symmetry, and wasn't tested for distortions or unstable vibrations. Its cell is converged to about 0.3% by its stress, with any steps made between relaxations in fixed cells.", "The space group and the ground state are the bulk crystal's, as are the sizes of the errors in the later notes, though their warnings about the method hold for the layer too."], "values": {"exfoliation_energy_meV_per_Å2": 12.0, "exfoliation_energy_meV_per_atom": 31, "layer_band_gap_eV": 0.0, "layer_states_at_fermi_level_per_eV_per_atom": 0.22, "layer_work_function_eV": 3.95, "layer_magnetic_order": "none", "layer_thickness_between_outermost_nuclei_Å": 8.6, "layer_strain_when_freed_percent": {"least": -0.6, "greatest": 0.1}, "layer_spacing_in_the_crystal_Å": 10.83, "shortest_contact_between_layers_Å": 3.82}, "structure": {"free_layer": {"layer_group_in_its_standard_setting": "pmma", "cell": {"a": 3.844, "b": 22.354, "gamma": 90.0}, "columns": ["element", "x", "y", "height_Å"], "atoms": [["Y", 0.5, 0.6643, -2.398], ["Y", 0.5, 0.8357, -2.398], ["Y", 0.0, 0.5289, -1.589], ["Y", 0.0, 0.9711, -1.589], ["Y", 0.5, 0.1067, -0.662], ["Y", 0.5, 0.3933, -0.662], ["Y", 0.0, 0.75, -0.293], ["Y", 0.0, 0.25, 0.293], ["Y", 0.5, 0.6067, 0.662], ["Y", 0.5, 0.8933, 0.662], ["Y", 0.0, 0.0289, 1.589], ["Y", 0.0, 0.4711, 1.589], ["Y", 0.5, 0.1643, 2.398], ["Y", 0.5, 0.3357, 2.398], ["C", 0.0, 0.6367, -0.943], ["C", 0.0, 0.8633, -0.943], ["C", 0.5, 0.0, 0.0], ["C", 0.5, 0.5, 0.0], ["C", 0.0, 0.1367, 0.943], ["C", 0.0, 0.3633, 0.943], ["O", 0.5, 0.75, -1.386], ["O", 0.5, 0.25, 1.386], ["I", 0.0, 0.75, -4.299], ["I", 0.5, 0.5542, -4.119], ["I", 0.5, 0.9458, -4.119], ["I", 0.0, 0.0956, -3.069], ["I", 0.0, 0.4044, -3.069], ["I", 0.5, 0.25, -2.099], ["I", 0.5, 0.75, 2.099], ["I", 0.0, 0.5956, 3.069], ["I", 0.0, 0.9044, 3.069], ["I", 0.5, 0.0542, 4.119], ["I", 0.5, 0.4458, 4.119], ["I", 0.0, 0.25, 4.299]], "relaxed_in": "r²SCAN+rVV10"}, "bulk_crystal": {"cell": {"a": 22.486, "b": 3.841, "c": 10.833}, "sites": [["Y", "2e", 0.25, 0, 0.0127], ["Y", "4i", 0.0307, 0, 0.1442], ["Y", "4j", 0.1054, 0.5, 0.9318], ["Y", "4j", 0.166, 0.5, 0.2107], ["C", "2b", 0, 0.5, 0], ["C", "4i", 0.1373, 0, 0.0776], ["O", "2f", 0.25, 0.5, 0.1137], ["I", "2e", 0.25, 0, 0.3888], ["I", "2f", 0.25, 0.5, 0.7913], ["I", "4i", 0.0921, 0, 0.7103], ["I", "4j", 0.0593, 0.5, 0.3738]], "relaxed_in": "r²SCAN+rVV10", "starting_structure": "a calculated one from the Materials Project"}}, "ground_state": {"method": "r²SCAN+rVV10", "program": "dft", "energy_above_hull_meV_per_atom": 0, "magnetic_order": "none"}, "notes_on_the_results": {"notes": ["The remaining notes are on the crystal's structure and ground state.", "The ground state's Fermi level lies about 0.4 eV above a gap of about 1.1 eV, with 2 electrons between them for every 34 atoms."]}, "run_times": {"this_property": ["r²SCAN+rVV10 single point, 14 runs (34 atoms): from 44 s (270 k-points) to 3.1 min (45 k-points, spin-polarised, cell with vacuum) on 16 vCPUs, summing to 23 min.", "r²SCAN+rVV10 relaxation in a fixed cell, 4 runs (34 atoms, 45 k-points, cell with vacuum): from 40 s (6 steps) to 2.5 min (5 steps) on 16 vCPUs, summing to 7.3 min.", "r²SCAN+rVV10 single point with band energies (34 atoms, 45 k-points, bands at 92 k-points, cell with vacuum): 3.2 min on 16 vCPUs (Intel Xeon).", "Together these used 8.9 vCPU-hours."]}}